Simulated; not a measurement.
{"formula": "Sr2Ir4GaSi3", "space_group": "P-4m2", "property": "plasma frequency and Fermi velocity", "method": {"name": "r²SCAN", "program": "The DFT code and BoltzTraP2 26.3.1", "known_error": "In our tests on 28 metals, its plasma frequencies missed the measured ones by 13% in the median and were mostly too high, most of all in the magnets Fe and FeSn, at 1.7 and 2.6 times the measured."}, "notes": ["BoltzTraP2 interpolated the bands from 126 irreducible k-points. The sums over the Fermi surface are at 300 K, without spin–orbit coupling. The plasma frequency is Drude's, unscreened. All electrons are taken to have one mean free path λ, which isn't calculated. Correlations that make electrons heavier are left out."], "values": {"plasma_frequency_eV": 4.02, "rms_fermi_velocity_1e5_m_per_s": 5.43, "resistivity_times_mean_free_path_1e-16_ohm_m2": 16.9, "lowest_plasma_frequency_eV": 2.91, "highest_plasma_frequency_eV": 4.47, "resistivity_times_mean_free_path_along_best_axis_1e-16_ohm_m2": 13.6, "resistivity_times_mean_free_path_along_worst_axis_1e-16_ohm_m2": 32.8}, "structure": {"cell": {"a": 4.196, "c": 10.122}, "sites": [["Sr", "2g", 0, 0.5, 0.2504], ["Ir", "1a", 0, 0, 0], ["Ir", "1b", 0.5, 0.5, 0], ["Ir", "2g", 0, 0.5, 0.6319], ["Ga", "1c", 0.5, 0.5, 0.5], ["Si", "1d", 0, 0, 0.5], ["Si", "2g", 0, 0.5, 0.8783]], "relaxed_in": "r²SCAN", "starting_structure": "a calculated one from the Alexandria database"}, "ground_state": {"method": "r²SCAN", "program": "dft", "energy_above_hull_meV_per_atom": 53, "magnetic_order": "none"}, "notes_on_the_results": {"notes": ["The plasma frequency is 4.47 eV in the ab plane and 2.91 along c, with a root mean square of 4.02. On their own k-mesh, these sums have 0.37 states per eV and atom at the Fermi level.", "The resistivity times λ is 13.6 × 10⁻¹⁶ Ω m² in the ab plane and 32.8 along c, with a harmonic mean of 16.9."]}, "run_times": {"this_property": ["r²SCAN single point with band energies (10 atoms, 256 k-points, bands at 50 k-points): 26 s on 4 vCPUs (AMD EPYC).", "r²SCAN single point with band energies, 2 runs (10 atoms, 256 k-points): 10 s (bands at 126 k-points) and 29 s (bands at 320 k-points) on 16 vCPUs (AMD EPYC).", "BoltzTraP2, band interpolation and Boltzmann transport, 2 runs (10 atoms, 9 bands): 5 s (50 irreducible k-points) and 6 s (126 irreducible k-points) on 4 vCPUs (AMD EPYC).", "Together these used 13 vCPU-minutes."]}}